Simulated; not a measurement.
{"formula": "MgGa5", "space_group": "Cmmm", "property": "plasma frequency and Fermi velocity", "method": {"name": "r²SCAN", "program": "The DFT code and BoltzTraP2 26.3.1", "known_error": "In our tests on 28 metals, its plasma frequencies missed the measured ones by 13% in the median and were mostly too high, most of all in the magnets Fe and FeSn, at 1.7 and 2.6 times the measured."}, "notes": ["BoltzTraP2 interpolated the bands from 2203 irreducible k-points. The sums over the Fermi surface are at 300 K, without spin–orbit coupling. The plasma frequency is Drude's, unscreened. All electrons are taken to have one mean free path λ, which isn't calculated. Correlations that make electrons heavier are left out."], "values": {"plasma_frequency_eV": 9.23, "rms_fermi_velocity_1e5_m_per_s": 12.9, "resistivity_times_mean_free_path_1e-16_ohm_m2": 7.86, "lowest_plasma_frequency_eV": 8.44, "highest_plasma_frequency_eV": 9.81, "resistivity_times_mean_free_path_along_best_axis_1e-16_ohm_m2": 7.33, "resistivity_times_mean_free_path_along_worst_axis_1e-16_ohm_m2": 8.81}, "structure": {"cell": {"a": 4.215, "b": 12.451, "c": 4.088}, "sites": [["Mg", "2a", 0, 0, 0], ["Ga", "2c", 0.5, 0, 0.5], ["Ga", "4i", 0, 0.3326, 0], ["Ga", "4j", 0, 0.1705, 0.5]], "relaxed_in": "r²SCAN", "starting_structure": "a calculated one from the Alexandria database"}, "ground_state": {"method": "r²SCAN", "program": "dft", "energy_above_hull_meV_per_atom": 109, "magnetic_order": "none"}, "notes_on_the_results": {"notes": ["The plasma frequency is 9.81 eV along c, 9.39 along a and 8.44 along b, with a root mean square of 9.23. On their own k-mesh, these sums have 0.35 states per eV and atom at the Fermi level.", "The resistivity times λ is 7.33 × 10⁻¹⁶ Ω m² along c, 7.58 along a and 8.81 along b, with a harmonic mean of 7.86."]}, "run_times": {"this_property": ["r²SCAN single point with band energies (6 atoms, 400 k-points, bands at 132 k-points): 14 s on 4 vCPUs (AMD EPYC).", "r²SCAN single point with band energies, 6 runs (6 atoms, 400 k-points): from 6 s (bands at 320 k-points) to 14 s (bands at 2,203 k-points) on 16 vCPUs (AMD EPYC), summing to 52 s.", "BoltzTraP2, band interpolation and Boltzmann transport, 4 runs (6 atoms, 6 bands): from 14 s (132 irreducible k-points) to 40 s (2,203 irreducible k-points) on 4 vCPUs (AMD EPYC), summing to 85 s.", "Together these used 20 vCPU-minutes."]}}